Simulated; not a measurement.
{"formula": "BaCuTaSe4", "space_group": "P2_1/m", "property": "Bader charges", "method": {"name": "r²SCAN+rVV10, with Bader's analysis of the density", "program": "our DFT code", "known_error": "In our tests on over 100 crystals, our DFT code's and VASP's mean charges of an element differed by 0.01 e in the median, and by about 0.3 e at most, in perchlorates, where our DFT code's match a calculation with all the electrons."}, "notes": ["Sites are numbered by element in the order of the structure's list, and are given only where an element's atoms differ by 0.05 e or more.", "A Bader charge is not an oxidation state: in a salt it's usually smaller, and in an alloy it also counts how the atoms share the space.", "Our own script averages the atoms' charges, and gives any maximum of the density on a bond between two like atoms of a non-metal or metalloid to those atoms.", "The values leave out spin–orbit coupling.", "The remaining notes are on the crystal's structure and ground state.", "r²SCAN+rVV10 puts Cu's and Ag's filled d levels too high, so such a compound's gap is typically 0.6 to 1.1 eV too narrow, and can close."], "structure": {"cell": {"a": 5.617, "b": 7.402, "c": 9.653, "beta": 106.68}, "sites": [["Ba", "2e", 0.1692, 0.25, 0.3516], ["Cu", "2e", 0.1388, 0.25, 0.7855], ["Ta", "2e", 0.6388, 0.25, 0.7871], ["Se", "2e", 0.7805, 0.25, 0.5696], ["Se", "2e", 0.9886, 0.25, 0.9936], ["Se", "4f", 0.3945, 0.5147, 0.7861]], "relaxed_in": "r²SCAN+rVV10", "starting_structure": "a calculated one from the Alexandria database"}, "values": {"mean_charges_e": {"Ba": 1.54, "Cu": 0.32, "Ta": 1.75, "Se": -0.9}, "charges_of_unlike_sites_e": {"Se1": -1.06, "Se2": -0.79, "Se3": -0.88}, "mean_basin_volumes_Å3": {"Ba": 29.1, "Cu": 14.4, "Ta": 15.3, "Se": 33.4}}, "ground_state": {"method": "r²SCAN+rVV10", "program": "our DFT code", "energy_above_hull_meV_per_atom": 77, "magnetic_order": "none"}, "run_times": {"this_property": ["Our DFT code, r²SCAN+rVV10 single point with Bader charges (14 atoms, 108 k-points): 19 s on 16 vCPUs (AMD EPYC)."]}}